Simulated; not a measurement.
{"formula": "C13H20O2", "space_group": "Cc", "property": "refractive index and optical absorption", "method": {"name": "r²SCAN+rVV10 by independent particles, moved to HSE06's gap, without excitons, local fields, phonons or spin–orbit coupling", "program": "dft", "known_error": "In our tests on three crystals of molecules or rare-gas atoms the refractive index was 6 to 9% too high, partly because their relaxed cells are denser than the measured ones."}, "notes": ["The onsets rest on HSE06's gap, which is too narrow in such crystals, and leave out excitons, which lower a real edge and so take back much of that error, or reverse it. In our two tests, that gap lay 0.3 and 0.4 eV above the measured edge of absorption.", "The remaining notes are on the crystal's structure and ground state.", "In a crystal of molecules, the gap in r²SCAN+rVV10 was typically 35 to 45% narrower than by G₀W₀ in our tests."], "structure": {"cell": {"a": 7.607, "b": 15.07, "c": 10.067, "beta": 95.94}, "sites": [["C", "4a", 0, 0.0128, 0], ["C", "4a", 0.0161, 0.1925, 0.8211], ["C", "4a", 0.0331, 0.1528, 0.1276], ["C", "4a", 0.0758, 0.3888, 0.347], ["C", "4a", 0.082, 0.0577, 0.103], ["C", "4a", 0.089, 0.4677, 0.9815], ["C", "4a", 0.1736, 0.4441, 0.4572], ["C", "4a", 0.2087, 0.3815, 0.5785], ["C", "4a", 0.2255, 0.0191, 0.1976], ["C", "4a", 0.3235, 0.222, 0.5613], ["C", "4a", 0.3612, 0.3196, 0.5418], ["C", "4a", 0.3588, 0.4471, 0.4048], ["C", "4a", 0.3716, 0.3461, 0.3942], ["H", "4a", 0.0344, 0.0563, 0.485], ["H", "4a", 0.0391, 0.4278, 0.2566], ["H", "4a", 0.0764, 0.4273, 0.8907], ["H", "4a", 0.0896, 0.3441, 0.5947], ["H", "4a", 0.145, 0.1738, 0.8702], ["H", "4a", 0.1687, 0.4303, 0.0591], ["H", "4a", 0.1913, 0.2522, 0.179], ["H", "4a", 0.1911, 0.0205, 0.3006], ["H", "4a", 0.2033, 0.2021, 0.4997], ["H", "4a", 0.2487, 0.4188, 0.67], ["H", "4a", 0.2529, 0.0495, 0.672], ["H", "4a", 0.3048, 0.2091, 0.6657], ["H", "4a", 0.3465, 0.0582, 0.1963], ["H", "4a", 0.3527, 0.4787, 0.3064], ["H", "4a", 0.4329, 0.1811, 0.535], ["H", "4a", 0.4579, 0.1435, 0.8784], ["H", "4a", 0.4568, 0.0236, 0.5127], ["H", "4a", 0.5088, 0.2351, 0.319], ["H", "4a", 0.5051, 0.3415, 0.7329], ["H", "4a", 0.5023, 0.3316, 0.2182], ["O", "4a", 0.1809, 0.2074, 0.1085], ["O", "4a", 0.2032, 0.3223, 0.3193]], "relaxed_in": "r²SCAN+rVV10", "starting_structure": "a measured one from the Crystallography Open Database"}, "values": {"refractive_index_at_long_wavelengths": 1.61, "electronic_permittivity": 2.58, "refractive_index_at_589_nm": 1.62, "refractive_index_at_589_nm_by_polarisation": {"at 37° from a": 1.59, "along b": 1.61, "at 43° from c": 1.67}, "birefringence_at_long_wavelengths": 0.074, "birefringence_at_589_nm": 0.084, "abbe_number": 52, "onset_of_direct_absorption_at_1_per_μm_eV": 5.76, "onset_above_band_gap_eV": 0.0, "onset_of_direct_absorption_at_10_per_μm_eV": 5.77, "direct_absorption_at_589_nm_per_μm": 0, "efficiency_of_an_ideal_solar_cell_0.5_μm_thick_by_direct_absorption_percent": 0.0}, "ground_state": {"method": "r²SCAN+rVV10", "program": "dft", "energy_above_hull_meV_per_atom": 128, "magnetic_order": "none"}, "notes_on_the_results": {"notes": ["Every transition is moved up by 1.01 eV, which makes the least direct gap 5.76 eV, as in HSE06. That is also its band gap, to within 0.02 eV.", "The transition across r²SCAN+rVV10's least direct gap, at Γ, is allowed: its Kane energy 2|p|²/m is 1.67 eV, as a mean over polarisations.", "Some polarisation reaches 1 per μm at 5.76 eV, and at 6.02 eV all of them do, a spread of 0.26 eV. The first polarisation lies at 34° from c and the last at 35° from a, 83° apart.", "Up to 13 eV, the mean ε₂, smoothed by 0.1 eV, has a peak of 1.6 at 5.9 eV."]}, "run_times": {"this_property": ["HSE06 single point with band energies (70 atoms, 12 k-points, bands at 4 k-points): 42 s on 16 vCPUs (AMD EPYC).", "r²SCAN+rVV10 single point with independent-particle optics (70 atoms, 36 k-points, 236 bands, k·p interpolation between the k-points): 46 s on 16 vCPUs (AMD EPYC).", "r²SCAN+rVV10 single point with independent-particle optics (70 atoms, 36 k-points, 1 k-point for the optics, 106 empty bands): 33 s on 16 vCPUs (AMD EPYC).", "Together these used 32 vCPU-minutes."]}}